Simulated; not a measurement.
{"formula": "RbCr3S5", "space_group": "C2/m", "property": "orbital make-up of the electronic states", "method": {"name": "r²SCAN, with Löwdin's projections of the states", "program": "our DFT code", "known_error": "In our tests on 61 crystals, our DFT code and VASP agreed within 0.05 eV on a centre and 1 point on a share nine times in ten, but another choice of orbitals often changes a share by 10 to 60% of itself, and typically moves a centre by 0.1 eV, or by 0.3 for an early metal's d and 0.7 for a metal's p."}, "notes": ["Our DFT code projects the states on free atoms' orbitals, made orthogonal by Löwdin's method, and our own script averages over energy, so counts and shares are approximate.", "A shell's centre is the mean energy of the middle 80% of its filled states, over all its element's atoms, and its marks are the means around their 10% and 90% points. Its count includes its share of the bonds, so a formally empty shell has one too.", "Energies are from the valence-band top, and states are counted down to −17 eV. A shell may have gaps between its marks, so its centre is a mean and needn't be a level. Weight in a distant band can pull a mark far out, and the centre too.", "The shares of the highest filled and the lowest empty state are means over any states that are degenerate with them. Those within 0.3 eV can differ, since a flatter band nearby can outweigh that state.", "The rest of the states lies in shells that aren't named, such as most elements' outer s, or in no orbital, as between the atoms. Most metals' empty p shells aren't projected on, so their neighbours' counts and shares take in part of that weight.", "These states are calculated without spin–orbit coupling, which would split Rb 4p.", "The remaining notes are on the crystal's structure and ground state.", "r²SCAN can choose the wrong magnetic order, or give one to a crystal that really has none."], "caution": "The crystal's structure or ground state is in some doubt; see the notes after the results.", "structure": {"cell": {"a": 19.538, "b": 3.533, "c": 12.197, "beta": 123.03}, "sites": [["Rb", "4i", 0.246, 0, 0.3332], ["Cr", "2a", 0, 0, 0], ["Cr", "2c", 0, 0, 0.5], ["Cr", "4i", 0.3363, 0, 0.1112], ["Cr", "4i", 0.486, 0, 0.731], ["S", "4i", 0.0755, 0, 0.8936], ["S", "4i", 0.0912, 0, 0.4175], ["S", "4i", 0.2427, 0, 0.8836], ["S", "4i", 0.4207, 0, 0.8476], ["S", "4i", 0.425, 0, 0.3494]], "relaxed_in": "r²SCAN", "starting_structure": "a calculated one from the Materials Project"}, "values": {"filled_shells": {"Rb 4p": {"electrons_per_atom": 6.0, "centre_eV": -10.98, "lower_mark_eV": -11.6, "upper_mark_eV": -10.8}, "Cr 3d": {"electrons_per_atom": 4.7, "centre_eV": -2.13, "lower_mark_eV": -5.3, "upper_mark_eV": -0.6}, "S 3p": {"electrons_per_atom": 4.8, "centre_eV": -2.83, "lower_mark_eV": -4.9, "upper_mark_eV": -0.7}}, "shares_within_0.3_eV_of_the_valence_band_top_percent": {"S 3p": 65, "Cr 3d": 32, "the rest": 3}, "shares_within_0.3_eV_of_the_conduction_band_bottom_percent": {"Cr 3d": 68, "S 3p": 23, "the rest": 9}, "shares_of_the_highest_filled_state_percent": {"S 3p": 65, "Cr 3d": 31, "the rest": 4}, "shares_of_the_lowest_empty_state_percent": {"Cr 3d": 70, "S 3p": 21, "the rest": 9}}, "ground_state": {"method": "r²SCAN", "program": "our DFT code", "energy_above_hull_meV_per_atom": 0, "magnetic_order": "antiferromagnetic", "kind_of_order_is_decided_in_this_method": false}, "notes_on_the_results": {"notes": ["The highest energy at which Rb 4p holds most of the states is −10.60 eV, and the next band begins 4.80 eV above that.", "The remaining notes are on the crystal's structure and ground state.", "The magnetic order is undecided, since the lowest states are too close to rank with confidence.", "In its magnetic order, a distortion shifts atoms by up to 0.03 Å, which is averaged out in the structure that is given.", "Without a U, the gap in r²SCAN of a compound with moments on an open d shell can be several times too narrow."]}, "run_times": {"this_property": ["Our DFT code, r²SCAN single point with density of states (36 atoms, 7×7×7 k-mesh, 16×16×16 k-mesh for the density of states, spin-polarised): 1.7 h on 16 vCPUs (AMD EPYC)."]}}